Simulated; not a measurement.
{"formula": "Y5ZrZn6", "space_group": "Cmmm", "property": "magnetic ground state among collinear orders", "method": {"name": "r²SCAN", "program": "dft", "known_error": "On metals with no moment on V to Ni or in an f shell in our tests, it told rightly whether a magnet has a net moment or is an antiferromagnet in 4 of 7, gave moments to 7 of 18 that have no magnetic order, and made weak magnets' moments several times too large. Its competing phases and elements may have used any of our builds. Put on one zero, their energies agreed within 0.13 meV per atom in nine of ten, but about one magnetic run in fifty ended in another state."}, "notes": ["The moments are spins alone, and a site's is that within a sphere whose radius is about 0.4 of its atom's shortest bond.", "A label such as Y1 counts that element's sites, in the structure's order.", "r²SCAN can give a metal moments that are too large, or that the real one lacks, and can choose the wrong order."], "caution": "Some of these results are doubtful; see the notes after them.", "values": {"magnetic_order": "antiferromagnetic", "kind_of_order_is_decided_in_this_method": true, "net_moment_μB_per_formula_unit": 0.0, "site_moments_μB": {"Y1": [0.12, -0.12], "Zr": [0.49, -0.49]}, "list_of_orders": [{"order": "the ground state's order (spins opposed in all of the Zr–Zr pairs at 4.98 Å, none at 7.03 Å and half at 7.89 Å)", "energy_meV_per_magnetic_atom": -8.2}, {"order": "parallel spins", "energy_meV_per_magnetic_atom": 0}, {"order": "spins opposed in all of the Zr–Zr pairs at 4.98 Å, all at 7.03 Å and half at 7.89 Å", "energy_meV_per_magnetic_atom": 3.2}, {"order": "spins opposed in none of the Zr–Zr pairs at 4.98 Å, none at 7.03 Å and all at 7.89 Å", "energy_meV_per_magnetic_atom": 9.0}]}, "structure": {"cell": {"a": 4.975, "b": 14.977, "c": 7.035}, "sites": [["Y", "2a", 0, 0, 0], ["Y", "4i", 0, 0.3303, 0], ["Y", "4j", 0, 0.3346, 0.5], ["Zr", "2d", 0, 0, 0.5], ["Zn", "4l", 0, 0.5, 0.2591], ["Zn", "8n", 0, 0.1605, 0.2596]], "relaxed_in": "r²SCAN", "starting_structure": "a calculated one from the Alexandria database"}, "ground_state": {"method": "r²SCAN", "program": "dft", "energy_above_hull_meV_per_atom": 25}, "notes_on_the_results": {"notes": ["By their coarse meshes of k-points, the list's energies can be several meV off.", "Spins are opposed in all of the Zr–Zr pairs at 4.97 Å and in none at 7.04 Å. The spins form alternating (110) layers, 4.7 Å apart.", "This is the lowest state found from seven collinear starts. The list's distances and energies, per Zr, are from rougher runs with fewer k-points, on the structure relaxed from parallel spins. With the two compared states relaxed and with the full k-points, this state lies 9.3 meV per Zr below parallel spins. The list leaves out further states, from +33 up."]}}